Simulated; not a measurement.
{"formula": "K4ScPu3S8", "space_group": "R-3m", "property": "electric field gradients and quadrupole couplings", "method": {"name": "r²SCAN+rVV10", "program": "dft", "known_error": "In our tests on 74 crystals, none a known magnet or with a U, 83 quadrupole couplings lay typically 10% from the measured ones, but small ones can be far off, and in four salts with nearly degenerate d orbitals Fe's Mössbauer splittings were mostly 1.6 to 3 times too large."}, "notes": ["The gradients are for atoms at rest. Vzz is the tensor's principal value of largest size. A coupling is the size of eQVzz/h, for the isotope's tabulated quadrupole moment Q (Stone, IAEA, INDC(NDS)-0833, 2021). A site's number counts its element's sites in the structure's order.", "Spin–orbit coupling is left out, which can move the gradients at and beside Pu. In our tests it moved some heavy elements' by next to nothing, and Bi's in Bi₂Se₃ by over half.", "The gradients are those of the magnetic state, whose order, uneven filling of the orbitals or slight distortion can give a site a gradient or an asymmetry that the structure's symmetry forbids. Where it makes a site's atoms differ, the largest is given. An NQR line leaves out the hyperfine field of that order, which would split it.", "The remaining notes are on the crystal's structure and ground state.", "A partly filled 5f shell has several states in r²SCAN, and a calculation can end in one that is up to 0.1 eV per atom above the lowest, with another gap and another ranking of the magnetic orders.", "r²SCAN puts the filled 5f levels of plutonium too high and the empty ones too low, so the real gap may be much wider than r²SCAN's.", "With spin–orbit coupling a gap in r²SCAN+rVV10 is usually too narrow, so it needn't be nearer the real one than the gap without.", "r²SCAN+rVV10 can choose the wrong magnetic order, or give one to a crystal that really has none."], "caution": "The crystal's structure or ground state is in some doubt; see the notes after the results.", "values": {"sites": {"K1": {"Vzz_1e21_V_per_m2": -1.37, "asymmetry": 0.0, "isotope": "39K", "quadrupole_coupling_size_MHz": 2.0, "highest_NQR_line_MHz": 1.0}, "K2": {"Vzz_1e21_V_per_m2": -1.93, "asymmetry": 0.3, "isotope": "39K", "quadrupole_coupling_size_MHz": 2.81, "highest_NQR_line_MHz": 1.43}, "Sc": {"Vzz_1e21_V_per_m2": 0.39, "asymmetry": 0.0, "Vzz_axis": "along c", "isotope": "45Sc", "quadrupole_coupling_size_MHz": 2.06, "highest_NQR_line_MHz": 0.441}, "Pu": {"Vzz_1e21_V_per_m2": null}, "S1": {"Vzz_1e21_V_per_m2": 0.71, "asymmetry": 0.0, "isotope": "33S", "quadrupole_coupling_size_MHz": 1.19, "highest_NQR_line_MHz": 0.596}, "S2": {"Vzz_1e21_V_per_m2": 2.08, "asymmetry": 0.16, "isotope": "33S", "quadrupole_coupling_size_MHz": 3.49, "highest_NQR_line_MHz": 1.75}}}, "structure": {"cell": {"a": 8.109, "c": 21.7}, "sites": [["K", "3a", 0, 0, 0], ["K", "9e", 0.5, 0, 0], ["Sc", "3b", 0, 0, 0.5], ["Pu", "9d", 0.5, 0, 0.5], ["S", "6c", 0, 0, 0.2365], ["S", "18h", 0.1588, 0.8412, 0.5668]], "relaxed_in": "r²SCAN+rVV10", "starting_structure": "a calculated one from the Alexandria database"}, "ground_state": {"method": "r²SCAN+rVV10", "program": "dft", "energy_above_hull_meV_per_atom": 8, "magnetic_order": "ferromagnetic", "kind_of_order_is_decided_in_this_method": false}, "notes_on_the_results": {"notes": ["In 10²¹ V/m², Vzz comes out as −10.9 (asymmetry 0.54) at Pu. That isn't given as a value, since the f shell may be partly filled, and this calculation can't be relied on for which of its orbitals are filled.", "The remaining notes are on the crystal's structure and ground state.", "The ground state's moments on plutonium are the spins alone, without the orbital moments that spin–orbit coupling brings. The real moments on plutonium, and their order, may be quite different, or they may vanish.", "The magnetic order is undecided, since the lowest states are too close to rank with confidence."]}, "run_times": {"this_property": ["r²SCAN+rVV10 single point with electric field gradients (16 atoms, 100 k-points, spin-polarised): 40 s on 16 vCPUs (Intel Xeon)."]}}